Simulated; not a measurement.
{"formula": "Tl2CdF4", "space_group": "I4/mmm", "property": "spin–orbit splittings at the band edges", "method": {"name": "r²SCAN with spin–orbit coupling", "program": "dft", "known_error": "In our tests on 11 semiconductors with no atom heavier than tellurium, r²SCAN's split-off energies were typically 5% under the measured ones (in Carrier and Wei, arXiv:cond-mat/0403409), while its gaps are usually too narrow, and its spin splittings have had only one test against measurement (Sakano et al., arXiv:1205.3005)."}, "notes": ["The bands, and so the gap, were made self-consistent with spin–orbit coupling, with no atom moved.", "The crystal has an inversion, which with time reversal keeps every level twofold, so no band's spins are split.", "Coordinates of k are in the reciprocal axes of the conventional cell.", "The remaining notes are on the crystal's structure and ground state.", "Without spin–orbit coupling, the gap in r²SCAN of a halide of Tl or Pb is typically about 10% too narrow.", "With spin–orbit coupling a gap in r²SCAN is usually too narrow, so it needn't be nearer the real one than the gap without."], "structure": {"cell": {"a": 4.402, "c": 13.691}, "sites": [["Tl", "4e", 0, 0, 0.3518], ["Cd", "2a", 0, 0, 0], ["F", "4c", 0, 0.5, 0], ["F", "4e", 0, 0, 0.1624]], "relaxed_in": "r²SCAN", "starting_structure": "a calculated one from the Alexandria database"}, "values": {"r²SCAN_gap_without_the_coupling_eV": 3.97, "r²SCAN_gap_with_the_coupling_eV": 3.8, "valence_top_at": "zone-boundary point k = (0.5, 0, 0.5)", "conduction_bottom_at": "near k = (0.55, 0, 0.01)", "valence_spin_splitting_meV": 0, "valence_spin_splitting_coefficient_α_eV_Å": 0, "conduction_spin_splitting_meV": 0, "conduction_spin_splitting_coefficient_α_eV_Å": 0}, "ground_state": {"method": "r²SCAN", "program": "dft", "energy_above_hull_meV_per_atom": 27, "magnetic_order": "none"}, "notes_on_the_results": {"notes": ["Without the coupling, neither edge is a threefold level that lies clear of the other bands, so no split-off energy is given."]}, "run_times": {"this_property": ["r²SCAN+SOC single point with band energies (7 atoms, 75 k-points, with a search for the band edges over many further k-points): 5 s on 16 vCPUs (Intel Xeon)."]}}